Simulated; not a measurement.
{"formula": "CaYFe2O6", "space_group": "Pmn2_1", "property": "magnetocrystalline anisotropy and orbital moments", "method": {"name": "r²SCAN with spin–orbit coupling, in the projected form, by second variation, without the spins' canting", "program": "dft", "known_error": "Our tests hardly cover such a crystal, and so don't give its error. r²SCAN has no unique form for spins that can tilt. On 60 random magnets with small cells, in the DFT code but with older PAW data and coarser k-meshes, the spin–orbit part in its multicollinear form, which we trust less, differed from the projected form's by a median of 21%, and had the other sign for 6."}, "notes": ["These values belong to the calculated collinear order, which may well not be the real one, and another order would have others.", "The anisotropy is for 0 K, and includes the dipolar energy. We haven't tested the orbital moments against measurements.", "An element's sites are numbered as they come in the structure.", "The remaining notes are on the crystal's structure and ground state.", "In our tests on oxides, the gap in r²SCAN with a U missed measured ones by 0.5 eV on average, and was about as often too wide as too narrow.", "r²SCAN+U can choose the wrong magnetic order, or give one to a crystal that really has none."], "caution": "Some of these results are doubtful; see the notes after them.", "structure": {"cell": {"a": 7.46, "b": 5.604, "c": 5.297}, "sites": [["Ca", "2a", 0, 0.1918, 0], ["Y", "2a", 0, 0.6742, 0.4674], ["Fe", "4b", 0.2495, 0.2397, 0.4827], ["O", "2a", 0, 0.2733, 0.572], ["O", "2a", 0, 0.7771, 0.8839], ["O", "4b", 0.1983, 0.9361, 0.2888], ["O", "4b", 0.2049, 0.4475, 0.1989]], "relaxed_in": "r²SCAN+U (U = 2.5 eV on Fe)", "starting_structure": "a guess, made by putting other elements into another crystal's structure, and relaxing or resizing it with learned potentials"}, "values": {"anisotropy_constant_MJ_per_m3": 0.41, "anisotropy_energy_meV_per_magnetic_atom": 0.14, "easy_axis": "[0.26 1 0]", "hard_axis": "[1 −0.47 0]", "direction_is_clear_of_the_known_error": null, "orbital_moments_μB": {"spins along [0.26 1 0]": {"Fe": 0.011, "O1": 0.003, "O2": 0.003, "O3": -0.002}, "spins along c": {"Fe": 0.013, "O1": 0.003, "O2": 0.003, "O3": 0.001}}}, "ground_state": {"method": "r²SCAN+U", "program": "dft", "energy_above_hull_meV_per_atom": 5, "magnetic_order": "antiferromagnetic"}, "notes_on_the_results": {"notes": ["In the calculated order, spins are parallel out to 3.73 Å, and opposed in all of the Fe–Fe pairs at 3.77 Å and in all at 3.94 Å. The real crystal's pattern can be another.", "These values may be far off, even in sign, since it is an insulator whose Fe has 4 of one spin's d orbitals, and none of the other's, over 80% full.", "Spin–orbit coupling is added to the collinear state by second variation. In r²SCAN the spin moments within atomic spheres are Fe ±3.72 and ±3.14; O1 ±0.12; O2 ±0.12; O3 ±0.03 and 0.00 μB. This calculation leaves out the U, so its moments and gap differ from the ground state's. Without spin–orbit coupling, and on a rough k-mesh, the gap is about 0.3 eV.", "The easiest direction comes out as [0.26 1 0]. Spins along c cost 0.141 meV per magnetic atom more, and along [1 −0.47 0], the hardest, 0.222. The barrier between the first two is K = 0.41 MJ/m³. In our tests on insulators semilocal functionals have missed by as much as this K, so which direction is easiest is in some doubt. The order has less symmetry than the crystal, and these directions are for one of its domains.", "In meV per magnetic atom, the energy along c less that along [0.26 1 0] is made of +0.140 from spin–orbit coupling in second variation and +0.001 from the dipolar fields between the atoms (without a sample's shape). Half the change in each element's spin–orbit energy is Ca +0.000, Y +0.000, Fe +0.148, O −0.007. That splits what two elements cause together equally between them, and would add up to the first part if second order were exact.", "Orbital moments are means over a site's atoms, projected on orthogonalised (Löwdin) atomic orbitals, in second variation, and positive where parallel to the atom's spin.", "The dipolar part is summed over the spin density of the run without spin–orbit coupling. It leaves out each atom's field on itself, taking an atom to be all the points that lie nearest to it. With touching spheres as the atoms, it would be +0.003 meV per magnetic atom, in place of +0.001.", "In its projected form, r²SCAN sees the spin density only along the direction that is being tested, so a tilt of the spins away from that direction has no exchange field. Symmetry lets the spins cant when they lie along some of these directions. The projected form leaves out the energy of that canting, which can exceed the whole anisotropy, and reverse its sign. Second variation in the multicollinear form, which includes canting but can also give an ion a false anisotropy, above all one of spin ½, would make the whole energy along c less that along [0.26 1 0] +0.165 meV per magnetic atom, in place of +0.141.", "The finest k-mesh has 576 points, with a smearing of 0.05 eV. The directions are compared by their free energies at that smearing. The PAW data and the cutoff, of 594 eV, are the defaults of the DFT code.", "The remaining notes are on the crystal's structure and ground state.", "A distortion to a lower symmetry strains the crystal by up to 0.8% and shifts atoms by up to 0.07 Å, which is averaged out in the structure that is given."]}, "run_times": {"this_property": ["r²SCAN single point (20 atoms, 72 k-points, spin-polarised): 36 s on 8 vCPUs (Intel Xeon).", "NumPy and SciPy, dipolar sum over the spin density: 10 s on 8 vCPUs (Intel Xeon).", "r²SCAN single point with force-theorem magnetic anisotropy, continued from the converged state, 2 runs (20 atoms, 72 k-points, 576-point k-mesh for the non-self-consistent bands, spin-polarised): 7.9 to 9.4 min each on 8 vCPUs (Intel Xeon).", "Together these used 2.4 vCPU-hours."]}}